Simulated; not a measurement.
{"formula": "PdCrO4", "space_group": "Cmcm", "property": "orbital make-up of the electronic states", "method": {"name": "r²SCAN, with Löwdin's projections of the states", "program": "our DFT code", "known_error": "In our tests on 61 crystals, our DFT code and VASP agreed within 0.05 eV on a centre and 1 point on a share nine times in ten, but another choice of orbitals often changes a share by 10 to 60% of itself, and typically moves a centre by 0.1 eV, or by 0.3 for an early metal's d and 0.7 for a metal's p."}, "notes": ["Our DFT code projects the states on free atoms' orbitals, made orthogonal by Löwdin's method, and our own script averages over energy, so counts and shares are approximate.", "A shell's centre is the mean energy of the middle 80% of its filled states, over all its element's atoms, and its marks are the means around their 10% and 90% points. Its count includes its share of the bonds, so a formally empty shell has one too.", "What a shell has below the lowest energy that is counted, as in the 2s bands of N, O and F, is left out, so its count can be short.", "Energies are from the valence-band top, and states are counted down to −12 eV. A shell may have gaps between its marks, so its centre is a mean and needn't be a level. Weight in a distant band can pull a mark far out, and the centre too.", "The shares of the highest filled and the lowest empty state are means over any states that are degenerate with them. Those within 0.3 eV can differ, since a flatter band nearby can outweigh that state.", "The rest of the states lies in shells that aren't named, such as most elements' outer s, or in no orbital, as between the atoms. Most metals' empty p shells aren't projected on, so their neighbours' counts and shares take in part of that weight.", "The remaining notes are on the crystal's structure and ground state.", "r²SCAN can choose the wrong magnetic order, or give one to a crystal that really has none."], "caution": "The crystal's structure or ground state is in some doubt; see the notes after the results.", "structure": {"cell": {"a": 5.599, "b": 8.401, "c": 6.603}, "sites": [["Pd", "4a", 0, 0, 0], ["Cr", "4c", 0, 0.3565, 0.25], ["O", "8f", 0, 0.2464, 0.0481], ["O", "8g", 0.2502, 0.4703, 0.25]], "relaxed_in": "r²SCAN", "starting_structure": "a calculated one from the Open Quantum Materials Database"}, "values": {"filled_shells": {"Pd 4d": {"electrons_per_atom": 8.3, "centre_eV": -2.73, "lower_mark_eV": -6.0, "upper_mark_eV": -0.7}, "Cr 3d": {"electrons_per_atom": 3.9, "centre_eV": -4.92, "lower_mark_eV": -6.4, "upper_mark_eV": -1.7}, "O 2p": {"electrons_per_atom": 4.7, "centre_eV": -4.07, "lower_mark_eV": -6.1, "upper_mark_eV": -1.6}}, "shares_within_0.3_eV_of_the_valence_band_top_percent": {"Pd 4d": 42, "O 2p": 40, "Cr 3d": 11, "the rest": 7}, "shares_within_0.3_eV_of_the_conduction_band_bottom_percent": {"Pd 4d": 36, "Cr 3d": 30, "O 2p": 27, "the rest": 7}, "shares_of_the_highest_filled_state_percent": {"Pd 4d": 47, "O 2p": 37, "Cr 3d": 8, "the rest": 8}, "shares_of_the_lowest_empty_state_percent": {"Pd 4d": 38, "Cr 3d": 32, "O 2p": 23, "the rest": 7}}, "ground_state": {"method": "r²SCAN", "program": "our DFT code", "energy_above_hull_meV_per_atom": 22, "magnetic_order": "antiferromagnetic"}, "notes_on_the_results": {"notes": ["The remaining notes are on the crystal's structure and ground state.", "In its magnetic order, a distortion shifts atoms by up to 0.02 Å, which is averaged out in the structure that is given.", "Without a U, the gap in r²SCAN of a compound with moments on an open d shell can be several times too narrow."]}, "run_times": {"this_property": ["Our DFT code, r²SCAN single point with density of states (24 atoms, 120 k-points, 594-point k-mesh for the density of states, spin-polarised): 1.8 min on 16 vCPUs (Intel Xeon)."]}}